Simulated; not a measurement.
{"formula": "Tl3V5O14", "space_group": "P31m", "property": "effective masses", "method": {"name": "r²SCAN without spin–orbit coupling or phonons, as the bare bands' conductivity masses, averaged over each edge's carriers at 300 K", "program": "The DFT code and BoltzTraP2 26.3.1", "known_error": "In our tests against HSE06 with spin–orbit coupling, r²SCAN's mean masses were 8% off for the electrons of 12 semiconductors and 13% off for the holes of nine, which were mostly too light."}, "notes": ["A carrier's mass is the harmonic mean over directions.", "The distance to the next band is the least at one k-point, among the states within 0.1 eV of the edge.", "Spin–orbit coupling on its heavy atoms can change the masses markedly.", "Values are capped at 50 mₑ. A heavier mass is only rough, and the interpolation's noise can make it far too light.", "The remaining notes are on the crystal's structure and ground state.", "In our tests on thirteen oxides of pentavalent V, the gap in r²SCAN was from 13% narrower than the measured one to 30% wider, and more often wider."], "structure": {"cell": {"a": 8.685, "c": 5.183}, "sites": [["Tl", "3c", 0.3889, 0, 0], ["V", "2b", "1/3", "2/3", 0.4713], ["V", "3c", 0.7719, 0, 0.4792], ["O", "2b", "1/3", "2/3", 0.7857], ["O", "3c", 0.1676, 0, 0.409], ["O", "3c", 0.7539, 0, 0.7856], ["O", "6d", 0.1688, 0.7072, 0.3558]], "relaxed_in": "r²SCAN", "starting_structure": "a measured one from the Crystallography Open Database"}, "values": {"electron_mass_mₑ": 2.2, "electron_masses_by_direction_mₑ": {"in the ab plane": 1.5, "along c": "over 50"}, "electron_density_of_states_mass_mₑ": 6.8, "effective_density_of_conduction_states_at_300_K_per_cm3": 4.4e+20, "conduction_bottom_at": "A", "distance_to_the_next_conduction_band_eV": 0.0, "hole_mass_mₑ": 2.4, "hole_masses_by_direction_mₑ": {"in the ab plane": 4.6, "along c": 1.2}, "hole_density_of_states_mass_mₑ": 6.5, "effective_density_of_valence_states_at_300_K_per_cm3": 4.2e+20, "valence_top_at": "Γ", "distance_to_the_next_valence_band_eV": 0.0}, "ground_state": {"method": "r²SCAN", "program": "dft", "energy_above_hull_meV_per_atom": 0, "magnetic_order": "none"}, "notes_on_the_results": {"notes": ["Electrons, whose edge lies at A: 1.48 mₑ in the ab plane and 130 along c, with a harmonic mean of 2.20. Their density-of-states mass, with all bands and valleys, is 6.76 mₑ. Two bands meet at the edge.", "Two bands meet at the valence top."]}, "run_times": {"this_property": ["r²SCAN single point with band energies, 5 runs (22 atoms, 45 k-points): from 14 s (bands at 31 k-points) to 53 s (bands at 320 k-points) on 16 vCPUs (AMD EPYC), summing to 2.9 min.", "r²SCAN single point with band energies (22 atoms, 45 k-points, bands at 2 k-points): 19 s on 4 vCPUs (AMD EPYC).", "BoltzTraP2, band interpolation and Boltzmann transport (22 atoms, 5 bands, 334 irreducible k-points): 3 s on 4 vCPUs (AMD EPYC).", "Together these used 48 vCPU-minutes."]}}